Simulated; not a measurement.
{"formula": "Ca5RhPd4", "space_group": "P4/mmm", "property": "optical response and colour of a metal", "method": {"name": "r²SCAN", "program": "dft", "known_error": "In our tests on 21 metals, its reflectance near 633 nm missed the measured one by 4 percentage points in the median, but by 19 to 28 in copper, TiN and AuAl₂, and in an earlier test by 38 in VN."}, "notes": ["The spectrum is that of independent particles, without local fields or spin–orbit coupling. The free electrons' damping isn't calculated, but taken as 0.1 eV. The transitions between bands are smeared by 0.1 eV, and their lifetimes, which would smooth peaks and dips, are left out.", "A reflectance is a flat surface's at normal incidence, and the colour is that of its mirror reflection in daylight. They and ε are means over polarisations. The film is free-standing and has that mean ε, and the sunlight is AM1.5G. The sphere is far smaller than the wavelength, and a value for a range is a mean over photon energy.", "The lowest plasmon is taken as the first energy at which ε₁ rises through zero with an ε₂ under 2, or under 5 if that zero is sharp. The strongest peak of energy loss can lie far higher. Over 8 eV ε₁ often grazes zero, so the plasmon can be many eV wide, and another zero could have counted. Its energy hasn't been tested against measurement."], "structure": {"cell": {"a": 3.522, "c": 16.951}, "sites": [["Ca", "1a", 0, 0, 0], ["Ca", "2g", 0, 0, 0.2025], ["Ca", "2g", 0, 0, 0.4043], ["Rh", "1d", 0.5, 0.5, 0.5], ["Pd", "2h", 0.5, 0.5, 0.1013], ["Pd", "2h", 0.5, 0.5, 0.3025]], "relaxed_in": "r²SCAN", "starting_structure": "a calculated one from the Alexandria database"}, "values": {"unscreened_plasma_energy_of_free_electrons_eV": 4.4, "least_unscreened_plasma_energy_over_polarisations_eV": 3.84, "polarisation_of_plasmon_and_onset": "along c", "lowest_plasmon_eV": 9.84, "interband_onset_eV": null, "reflectance_percent": {"450 nm": 50, "550 nm": 65, "633 nm": 69, "650 nm": 69}, "permittivity_at_633_nm": {"ε1": -10, "ε2": 9.8}, "interband_ε2": {"0.5 eV": 49, "0.75 eV": 48, "1 eV": 43, "1.25 eV": 28, "1.5 eV": 16, "2 eV": 9.1, "3 eV": 4.8, "5 eV": 4.0}, "plasmonic_quality_−ε1/ε2_at_633_nm": 1.0, "colour_CIELAB": {"L*": 84, "a*": -1, "b*": 12, "C*": 12}, "sunlight_absorbed_by_an_opaque_piece_percent": 32, "daylight_through_a_10_nm_film_percent": 44, "width_of_hyperbolic_range_eV": 0.0, "absorption_of_a_small_sphere_in_water_um2_per_um3": {"400 to 700 nm": 38, "700 to 1350 nm": 4.4}, "mean_interband_ε2_from_800_to_2500_nm": 37}, "ground_state": {"method": "r²SCAN", "program": "dft", "energy_above_hull_meV_per_atom": 40, "magnetic_order": "none"}, "notes_on_the_results": {"notes": ["The free electrons' plasma energy is 4.40 eV (3.8 across c and 5.3 along c). The plasmon is given for light polarised along c, where the crystal conducts best. That polarisation's ε₁ first rises through zero at 4.01 eV, but with an ε₂ of 3.4 that is too damped to count as a plasmon. With such a loss a zero counts only if its width is under a fifth of its energy, and this one's width is 2.76 eV. The lowest zero that is sharp, or has little loss, is the plasmon at 9.84 eV.", "Up to 8 eV, the mean ε₂ of the transitions between bands has a local peak of 5.7 at 6.0 eV. For light polarised along c, the ε₂ of the transitions between bands is already over 1 at 0.3 eV, the lowest energy that is looked at, so no onset is given. A clear window, in which it stays under 1 just above the plasmon, is looked for only where the plasmon lies under 5 eV.", "Between 0.5 and 5 eV, a small sphere of it in water absorbs with its most prominent peak at 3.32 eV, where its cross-section for each volume is 71 μm² per μm³ and ε is −1.9 + 4.2i for the polarisation that absorbs most. The sphere's plasmon needs ε₁ near −3.5 and a small ε₂.", "From 6.27 eV to 6.37 eV, ε₁ is negative for one polarisation and positive for another, and that is the widest of several such stretches. But to count as hyperbolic it has to be larger in size than ε₂ in both, and no such range is 0.05 eV wide. Within that stretch it comes nearest at 6.33 eV, where ε is 0.20 + 5.7i across c and −0.19 + 5.1i along c."]}, "run_times": {"this_property": ["r²SCAN single point with independent-particle optics (10 atoms, 288 k-points, 183 bands, k·p interpolation between the k-points): 2.0 min on 4 vCPUs (AMD EPYC)."]}}